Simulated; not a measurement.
{"material": "amorphous Zr₀.₆Si₀.₄O₁.₇₁N₀.₁₉ on 4H-SiC", "family": "amorphous insulators on GaN and silicon carbide", "design": {"channel": "4H-SiC", "host": "Zr", "guest": "Si", "share": 0.4, "nitrogen": 0.1}, "what": "band alignment of amorphous Zr₀.₆Si₀.₄O₁.₇₁N₀.₁₉ on 4H-SiC(0001)", "method": "The line-up is the mean of 10 stacks in r²SCAN, and the insulator's edges are the median of 6 vibrating cells in dielectric-dependent PBE0. All were quenched with the learned potential PET-MAD. The channel's edges are HSE06's, with spin–orbit coupling. The code is our DFT code, but for the channel's lattice and spin–orbit shift and the permittivity, which are VASP's. The interfaces are abrupt, with no interlayer. A stack has a gap if r²SCAN gives it over 0.3 eV at its one k-point. The others are averaged in, and the barriers are unsound if they are the majority. The optical permittivity is from r²SCAN in VASP.", "check_against_measurements": {"summary": "Barriers for holes were compared with 18 photoemission values from three groups, mostly of simple oxides on GaN. A change of insulator within one group's values was 0.63 eV off, against 1.03 eV for predicting no change, but among the metal oxides alone it was hardly better than predicting no change. Barriers for electrons failed the same check (1.6 eV off, no better than no change), and oxynitrides, the interface's own dipole and the other properties are unchecked.", "properties": {"barrier for holes": {"bar": "missed, with an error in a change of 0.63 eV, where 0.5 was allowed and predicting no change gives 1.03", "least_change_taken_as_resolved": "0.65 eV"}}, "failed": {"barrier for electrons": "an error in a change of 1.63 eV, against a bar of 0.50 and 1.60 for predicting no change"}}, "known_limit": "Against 12 measured cases on GaN and SiC, ten of this method's conduction edges were within about 0.8 eV, as often high as low. MgO's was about 3 eV too low, and that of an oxide of Al and Ti 1.5 eV too high. So a change in the barrier for electrons between insulators was no better than predicting none.", "caveats": ["By our own rule, a cell is partly crystallised if its cations' strongest Bragg peak is over half a perfect crystal's. Glassy ones have 0.15 to 0.4 of it, and some lie between.", "The hybrid's gaps of these glasses can miss those of real films by about 2 eV either way. Silica's is 9.9 eV against a measured 8.9 (Afanas'ev and Stesmans, 2000), and MgO's barriers on GaN are 2.3 eV for holes and 0.1 for electrons, against a measured 1.2 and 2.8 (Supardan and colleagues, 2019)."], "percent_of_stacks_with_a_gap": 100.0, "channel_gap_ev": 3.137, "values": {"electron_barrier_ev": 0.963, "hole_barrier_ev": 1.942, "insulator_gap_ev": 6.043, "density_g_cm3": 3.962, "optical_permittivity": 3.604}, "standard_errors_of_sampling": {"electron_barrier_ev": 0.144, "hole_barrier_ev": 0.134, "insulator_gap_ev": 0.102, "density_g_cm3": 0.066, "optical_permittivity": 0.067}, "partly_crystallised_but_counted_with_the_rest": {"stacks": "0 of 10", "cells_of_the_glass": "0 of 6"}, "definitions": "The barrier for holes is the channel's valence edge less the insulator's, and that for electrons is the insulator's conduction edge less the channel's. By our own rule, the glass's valence edge passes over one filled level for every 20 anions, which in oxides usually puts it 0.2 to 0.7 eV under the highest, and with nitrogen can put it further. Its conduction edge passes over up to as many empty levels that are spread over fewer than ten atoms.", "run_times": ["r²SCAN and HSE06 on the channel's crystal in our DFT code (8 atoms): 8 s on 16 vCPUs (Intel Xeon).", "melt, quench and vibrations of the glass with PET-MAD, 6 runs (102 atoms): 2,587 to 2,703 s each on 4 vCPUs (AMD EPYC).", "r²SCAN relaxation of the glass in our DFT code, 6 runs (102 atoms): 166 to 780 s each on 16 vCPUs (AMD EPYC, Intel Xeon).", "levels of the glass in our DFT code, once with HSE06 and twice with dielectric-dependent PBE0, 6 runs (102 atoms): 200 to 334 s each on 16 vCPUs (AMD EPYC, Intel Xeon).", "melt and quench of the insulator on the channel with PET-MAD, 10 runs (281 atoms): 1,147 to 3,173 s each on 16 vCPUs (AMD EPYC).", "r²SCAN relaxation of the stack in our DFT code, 10 runs (377 atoms): 172 to 759 s each on 16 vCPUs (AMD EPYC, Intel Xeon)."]}